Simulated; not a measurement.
{"formula": "Hf2Pt2InSb", "space_group": "I-42d", "property": "band gap", "method": {"name": "HSE06, without phonons or spin–orbit coupling, but for the values that name the coupling", "program": "dft", "known_error": "In our tests on nine compounds of Pd, Pt or Ir without moments, none an oxide, fluoride or chloride, HSE06 missed the measured gap by 0.3 eV on average, either way."}, "notes": ["The change that spin–orbit coupling makes to the gap is from HSE06 made self-consistent with it."], "structure": {"cell": {"a": 6.342, "c": 12.727}, "sites": [["Hf", "8c", 0, 0, 0.2451], ["Pt", "8d", 0.2553, 0.25, 0.125], ["In", "4a", 0, 0, 0], ["Sb", "4b", 0, 0, 0.5]], "relaxed_in": "r²SCAN", "starting_structure": "a calculated one from the Open Quantum Materials Database"}, "values": {"band_gap_eV": 1.18, "gap_type": "direct", "valence_top_at": "Γ", "conduction_bottom_at": "Γ", "least_direct_gap_eV": 1.18, "band_gap_with_spin_orbit_eV": 1.1, "least_direct_gap_with_spin_orbit_eV": 1.1}, "ground_state": {"method": "r²SCAN", "program": "dft", "energy_above_hull_meV_per_atom": 0, "band_gap_eV": 1.01, "band_gap_with_spin_orbit_eV": 0.92, "magnetic_order": "none"}, "run_times": {"this_property": ["HSE06 single point with band energies (12 atoms, 75 k-points, bands at 4 k-points): 70 s on 16 vCPUs (AMD EPYC).", "HSE06 single point (12 atoms, 16 k-points): 16 s on 16 vCPUs (AMD EPYC).", "HSE06+SOC single point (12 atoms, 16 k-points): 97 s on 16 vCPUs (AMD EPYC).", "Together these used 49 vCPU-minutes."]}}